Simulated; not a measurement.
{"formula": "CuMgPdF6", "space_group": "P4_2nm", "property": "band gap", "method": {"name": "HSE06, without phonons or spin–orbit coupling", "program": "dft", "known_error": "In our tests on 44 magnetic insulators of 3d metals, HSE06 missed the measured gap, mostly an edge of absorption, by 0.7 eV on average, and was usually too wide."}, "notes": ["HSE06's band edges were sought on its k-mesh, at points where the ground state's bands lie at or near their edges, and where its own levels pointed to a narrower gap. So a place that symmetry doesn't fix is usually taken from those bands, and is only rough.", "Excitations within a partly filled d shell can absorb light far below this gap.", "Coordinates of k are in the reciprocal axes of the conventional cell.", "The remaining notes are on the crystal's structure and ground state.", "r²SCAN can choose the wrong magnetic order, or give one to a crystal that really has none."], "caution": "The crystal's structure or ground state is in some doubt; see the notes after the results.", "values": {"band_gap_eV": 3.42, "gap_type": "indirect", "valence_top_at": "R", "conduction_bottom_at": "M", "least_direct_gap_eV": 3.59, "least_direct_gap_at": "near k = (0.31, 0.31, 0.08)"}, "structure": {"cell": {"a": 4.722, "c": 9.682}, "sites": [["Cu", "2a", 0, 0, 0], ["Mg", "2a", 0, 0, 0.3354], ["Pd", "2a", 0, 0, 0.6689], ["F", "4c", 0.1841, 0.1841, 0.174], ["F", "4c", 0.2108, 0.2108, 0.4919], ["F", "4c", 0.2071, 0.2071, 0.8419]], "relaxed_in": "r²SCAN", "starting_structure": "a calculated one from the Alexandria database"}, "ground_state": {"method": "r²SCAN", "program": "dft", "energy_above_hull_meV_per_atom": 39, "band_gap_eV": 0.78, "magnetic_order": "antiferromagnetic", "kind_of_order_is_decided_in_this_method": false}, "notes_on_the_results": {"notes": ["The remaining notes are on the crystal's structure and ground state.", "The magnetic order is undecided, since the lowest states are too close to rank with confidence."]}, "run_times": {"this_property": ["HSE06 single point with band energies (18 atoms, 75 k-points, bands at 6 k-points, spin-polarised): 79 s on 16 vCPUs (AMD EPYC)."]}}